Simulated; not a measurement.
{"formula": "Er3Pt2Ga9", "space_group": "Immm", "property": "optical response and colour of a metal", "method": {"name": "r²SCAN", "program": "our DFT code", "known_error": "In our tests on 21 metals, its reflectance near 633 nm missed the measured one by 4 percentage points in the median, but by 19 to 28 in copper, TiN and AuAl₂, and in an earlier test by 38 in VN."}, "notes": ["The spectrum is that of independent particles, without local fields or spin–orbit coupling. The free electrons' damping isn't calculated, but taken as 0.1 eV. The transitions between bands are smeared by 0.1 eV, and their lifetimes, which would smooth peaks and dips, are left out.", "A reflectance is a flat surface's at normal incidence, and the colour is that of its mirror reflection in daylight. They and ε are means over polarisations. The film is free-standing and has that mean ε, and the sunlight is AM1.5G. The sphere is far smaller than the wavelength, and a value for a range is a mean over photon energy.", "The 4f electrons of Er are held in the core, so every transition from or to them is missing.", "The lowest plasmon is taken as the first energy at which ε₁ rises through zero with an ε₂ under 2, or under 5 if that zero is sharp. The strongest peak of energy loss can lie far higher. Over 8 eV ε₁ often grazes zero, so the plasmon can be many eV wide, and another zero could have counted. Its energy hasn't been tested against measurement.", "The remaining notes are on the crystal's structure and ground state.", "Er is calculated as trivalent, with its 4f electrons held in the core, so their moment and levels are left out. Its PAW file is pslibrary's, regenerated with an added f projector that was set by agreement with VASP.", "The ground state's values with spin–orbit coupling are our DFT code's without it, plus the changes that VASP finds in r²SCAN, since our DFT code can't add it with our PAW files that hold 4f electrons in the core."], "structure": {"cell": {"a": 4.155, "b": 9.935, "c": 12.164}, "sites": [["Er", "2a", 0, 0, 0], ["Er", "4i", 0, 0, 0.3233], ["Pt", "4h", 0, 0.226, 0.5], ["Ga", "2d", 0.5, 0, 0.5], ["Ga", "8l", 0, 0.2803, 0.1303], ["Ga", "8l", 0, 0.3757, 0.3318]], "relaxed_in": "r²SCAN", "starting_structure": "a calculated one from the Materials Project"}, "values": {"unscreened_plasma_energy_of_free_electrons_eV": 4.14, "least_unscreened_plasma_energy_over_polarisations_eV": 2.83, "polarisation_of_plasmon_and_onset": "along a", "lowest_plasmon_eV": 14.95, "interband_onset_eV": null, "reflectance_percent": {"450 nm": 56, "550 nm": 56, "633 nm": 57, "650 nm": 57}, "permittivity_at_633_nm": {"ε1": 4.1, "ε2": 25}, "interband_ε2": {"0.5 eV": 34, "0.75 eV": 28, "1 eV": 32, "1.25 eV": 32, "1.5 eV": 28, "2 eV": 25, "3 eV": 18, "5 eV": 9.2}, "colour_CIELAB": {"L*": 80, "a*": 0, "b*": 0, "C*": 1}, "sunlight_absorbed_by_an_opaque_piece_percent": 42, "daylight_through_a_10_nm_film_percent": 18, "width_of_hyperbolic_range_eV": 0.03, "absorption_of_a_small_sphere_in_water_um2_per_um3": {"400 to 700 nm": 12, "700 to 1350 nm": 4.3}, "mean_interband_ε2_from_800_to_2500_nm": 30}, "ground_state": {"method": "r²SCAN", "program": "our DFT code", "energy_above_hull_meV_per_atom": 21, "magnetic_order_without_4f_moments": "none"}, "notes_on_the_results": {"notes": ["The free electrons' plasma energy is 4.14 eV (4.8 along a, 4.6 along b and 2.8 along c). The plasmon is given for light polarised along a, where the crystal conducts best. That polarisation's ε₁ first rises through zero at 1.04 eV, but with an ε₂ of 24 that is too damped to count as a plasmon. The lowest zero that is sharp, or has little loss, is the plasmon at 14.95 eV.", "For light polarised along a, the ε₂ of the transitions between bands is already over 1 at 0.3 eV, the lowest energy that is looked at, so no onset is given. A clear window, in which it stays under 1 just above the plasmon, is looked for only where the plasmon lies under 5 eV.", "At 633 nm, by axis, ε is 6.7 + 23i along a, −7.7 + 22i along b and 13 + 29i along c. Depending on the polarisation, it reflects 53% along a, 63% along b and 55% along c, a contrast of 10 points.", "The absorption of a small sphere of it in water has no strong, clear peak between 0.5 and 5 eV, but rises to 58 μm² per μm³ by 5 eV. The sphere's plasmon needs ε₁ near −3.5 and a small ε₂.", "From 1.13 eV to 2.71 eV, ε₁ is negative for one polarisation and positive for another, and that is the widest of several such stretches. But to count as hyperbolic it has to be larger in size than ε₂ in both, and no such range is 0.05 eV wide. Within that stretch it comes nearest at 1.92 eV, where ε is 7.0 + 23i along a, −8.0 + 23i along b and 14 + 28i along c."]}, "run_times": {"this_property": ["Our DFT code, r²SCAN single point with independent-particle optics (14 atoms, 288 k-points, 99 empty bands, k·p interpolation between the k-points): 50 min on 4 vCPUs (AMD EPYC)."]}}